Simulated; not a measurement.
{"formula": "Ba(AsF6)2", "space_group": "P1", "property": "point defect", "of": {"defect": "S on F's site", "site": ["F", "1a", 0.8889, 0.3548, 0.2093]}, "method": {"name": "r²SCAN+rVV10 supercell at one k-point, searched from several starting structures in PBEsol, corrected for its size, and set against HSE06's band edges", "program": "VASP 6.6.1, with our DFT code for the band edges and the permittivity, and pydefect 0.10.1 for the correction", "known_error": "Twenty-four acceptors' levels were 0.26 eV from measured ones on average, and mostly too deep; formation energies were 0.5 eV off for Schottky and Frenkel pairs, nearly all in halides, and a like calculation of neutral oxygen vacancies was 0.8 eV off."}, "notes": ["Only the nearest neighbours are listed, so longer bonds may be left out.", "The remaining notes are on the crystal's structure and ground state.", "The gap of a halide in r²SCAN+rVV10 is typically 25 to 35% too narrow, by our tests."], "caution": "Some of these results are doubtful; see the notes after them.", "values": {"stable_charges": null, "transition_levels": null, "formation_energy_with_fermi_level_at_valence_band_top_eV": null, "formation_energy_with_fermi_level_in_mid_gap_eV": null}, "structure": {"cell": {"a": 4.907, "b": 5.307, "c": 9.556, "alpha": 76.6, "beta": 74.54, "gamma": 62.52}, "sites": [["Ba", "1a", 0, 0, 0], ["As", "1a", 0.4859, 0.5433, 0.2646], ["As", "1a", 0.9002, 0.6747, 0.7371], ["F", "1a", 0.0508, 0.512, 0.9065], ["F", "1a", 0.1001, 0.8836, 0.7138], ["F", "1a", 0.0845, 0.7476, 0.2861], ["F", "1a", 0.2105, 0.407, 0.652], ["F", "1a", 0.4546, 0.4612, 0.0965], ["F", "1a", 0.4509, 0.2412, 0.3538], ["F", "1a", 0.5191, 0.8523, 0.1496], ["F", "1a", 0.5228, 0.6446, 0.4104], ["F", "1a", 0.5892, 0.9331, 0.8489], ["F", "1a", 0.6913, 0.4653, 0.7942], ["F", "1a", 0.7356, 0.8453, 0.5885], ["F", "1a", 0.8889, 0.3548, 0.2093]], "relaxed_in": "r²SCAN+rVV10", "starting_structure": "a guess, made by putting other elements into another crystal's structure, and relaxing or resizing it with learned potentials"}, "ground_state": {"method": "r²SCAN+rVV10", "program": "our DFT code", "energy_above_hull_meV_per_atom": 0, "magnetic_order": "none"}, "notes_on_the_results": {"notes": ["Charges from +3 to −1 were calculated, in a supercell of 60 atoms whose images lie 9.8 Å apart. There, at one mean-value k-point, away from Γ, VASP relaxed 17 defect structures with PBEsol, and then, with r²SCAN+rVV10, the best at each charge that the defect held. A relaxation stops, often at its first step in the second functional, once it is predicted to gain under 4 meV more in the first or 8 meV in the second, and that gain is counted. One that runs out of steps may have up to 50 meV left. The size correction (after Kumagai and Oba) uses a static permittivity of 3.8 to 4.9 by axis. Of three sites it is on the one that is lowest at a charge of −1, by 0.13 and 0.47 eV in PBEsol. Its other charges were started only there, and on another site its levels may differ. Of the twelve sites that F has, only three were calculated.", "The band edges are HSE06's, by our DFT code, 8.1 eV apart. Aligned by the mean electrostatic potential, HSE06's valence-band top lies 1.18 eV below r²SCAN+rVV10's, and its conduction-band bottom 0.56 eV above r²SCAN+rVV10's, whose gap is 6.32 eV with the supercell's settings. Unless it is said below, a deep level stays put while those edges move, so its depth changes by that edge's shift.", "The defect's levels aren't settled, since at a charge of +3, +2 and +1 the whole cell rearranged. Started from the same rearrangement, the perfect supercell gains nothing that matters in PBEsol, so the rearrangement is the defect's own, and reaches too far for this cell.", "The study goes on without counting those runs of the defect, so none of the numbers below is settled. That leaves no calculated state at a charge of +3 and +2, though one there may be stable. It may lie far lower, so any formation energy below may be far too high, and any charge beyond those that were calculated is a guess. As the Fermi level rises through the gap, the defect's charge goes from +1 to 0, then −1. (+1/0) lies 3.36 eV above the valence-band top and 4.70 eV below the conduction-band bottom. (0/−1) lies 5.62 eV above the valence-band top and 2.43 eV below the conduction-band bottom. A missing state could only deepen the acceptor level.", "At a charge of −1, it has 1 As at 2.11 Å, where F had 1 As at 1.75 Å, and lies 0.5 Å off the site. At a charge of 0, with one unpaired electron and 86% of the atoms' spin on one S, it has 1 As at 2.21 Å, where F had 1 As at 1.75 Å, and lies 1.0 Å off the site, and one F atom has moved 0.8 Å away from the defect's site. At a charge of +1, it has 1 F at 1.75 Å, where F had 1 As at 1.75 Å (of which 1 As is now 2.28 Å away), and lies 1.0 Å off the site, and 2 F atoms have moved 0.8 Å towards the defect's site.", "Formation energy, not settled: 2.35 eV with the Fermi level in mid-gap (−1.01 eV at the valence-band top and −0.08 eV at the conduction-band bottom), under the conditions of growth that favour the defect most, with chemical potentials, counted from the elements at 0 K, of 0.00 eV for S and −2.36 eV for F, in equilibrium with elemental S, solid Ba(AsF₆)F (structure by analogy) and solid Ba(AsF₃)(AsF₆)₂ (structure by analogy). Where the energy is below zero, the defect would form until it had moved the Fermi level.", "At a charge of −1 the defect can capture a hole from the valence-band top, which frees 5.62 eV. Its luminescence isn't settled, since its levels aren't, so these numbers are only for information. The atoms then move, by 7.5 amu^½ Å in mass-weighted distance, and give 1.55 eV to phonons, so the emission peaks at 4.07 eV. Of that relaxation, 0.56 eV is the correction for the cell's size, mostly for the ions' polarisation beyond it. The motion and its forces are only those within the cell. By the forces that set off that motion, the phonons' mean energy is 37 meV, and so the Huang–Rhys factor is 41. That makes the band 0.57 eV wide at half its height in the cold, and 0.72 eV at 300 K. The two states' parabolas cross 2.7 eV up, which is the classical barrier to capture without light. Any error in HSE06's gap passes into these energies.", "At a charge of +3, +2 and +1 at least one starting structure didn't settle, or rearranged the whole cell, and is left out.", "These further numbers aren't settled. States at a charge of +3, +2 and +1 aren't counted, since the whole cell rearranged. If they are counted, then by r²SCAN+rVV10's own states, at +3, +2, +1, 0 and −1, (+3/+2) lies 2.86 eV above the valence-band top, (+2/+1) lies 3.35 eV above the valence-band top and (+1/0) lies 3.62 eV above the valence-band top."]}, "run_times": {"this_property": ["Our DFT code, r²SCAN single point (15 atoms, 60 k-points): 22 s on 4 vCPUs (AMD EPYC).", "Our DFT code, r²SCAN single point (15 atoms, 192 k-points): 12 s on 16 vCPUs (AMD EPYC).", "Our DFT code, r²SCAN single point with band energies, 2 runs (15 atoms, 60 k-points): 9 s (bands at 52 k-points) and 17 s (bands at 176 k-points) on 16 vCPUs (AMD EPYC).", "Our DFT code, HSE06 single point with band energies (15 atoms, 24 k-points, bands at 2 k-points): 84 s on 16 vCPUs (AMD EPYC).", "Our DFT code, r²SCAN single point with band energies (15 atoms, 96 k-points, bands at 4 k-points): 11 s on 16 vCPUs (AMD EPYC).", "Our DFT code, r²SCAN DFPT Γ-point phonons, permittivity and Born charges with their ground state (15 atoms, 60 k-points, further k-points of its own for the field's response): 45 s on 16 vCPUs (AMD EPYC).", "pydefect, finite-size charge corrections, 24 runs: 2 to 3 s each on 4 vCPUs, summing to 54 s.", "Its runs, timed or not, include those on the perfect crystal, and any on an element, but not those behind its hull of competing phases."]}}